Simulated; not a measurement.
{"formula": "Ba3Tm2O5Cl2", "space_group": "I4/mmm", "property": "electric field gradients and quadrupole couplings", "method": {"name": "r²SCAN", "program": "our DFT code", "known_error": "In our tests on 74 crystals, 83 quadrupole couplings of various elements lay typically 10% from the measured ones, and within 25% four times in five, though small ones can be far off."}, "notes": ["The gradients are for atoms at rest. Vzz is the tensor's principal value of largest size. A coupling is the size of eQVzz/h, for the isotope's tabulated quadrupole moment Q (Stone, IAEA, INDC(NDS)-0833, 2021). A site's number counts its element's sites in the structure's order.", "Any hyperfine field from the 4f moments of Tm is left out.", "The remaining notes are on the crystal's structure and ground state.", "Tm is calculated as trivalent, with its 4f electrons held in the core, so their moment and levels are left out. Its PAW file is pslibrary's, regenerated with an added f projector that was set by agreement with VASP.", "Tm's empty 4f level may really lie below the conduction band, and narrow the gap.", "The gap in r²SCAN is usually too narrow, unless a real 4f level lies inside it."], "values": {"sites": {"Ba1": {"Vzz_1e21_V_per_m2": 1.28, "asymmetry": 0.0, "isotope": "137Ba", "quadrupole_coupling_size_MHz": 7.32, "highest_NQR_line_MHz": 3.66}, "Ba2": {"Vzz_1e21_V_per_m2": -0.176, "asymmetry": 0.0, "isotope": "137Ba", "quadrupole_coupling_size_MHz": 1.0, "highest_NQR_line_MHz": 0.501}, "Tm": {"Vzz_1e21_V_per_m2": null}, "O1": {"Vzz_1e21_V_per_m2": -3.18, "asymmetry": 0.0, "isotope": "17O", "quadrupole_coupling_size_MHz": 1.97, "highest_NQR_line_MHz": 0.591}, "O2": {"Vzz_1e21_V_per_m2": -2.63, "asymmetry": 0.64, "isotope": "17O", "quadrupole_coupling_size_MHz": 1.63, "highest_NQR_line_MHz": 0.458}, "Cl": {"Vzz_1e21_V_per_m2": 1.29, "asymmetry": 0.0, "Vzz_axis": "along c (towards a neighbouring Tm)", "isotope": "35Cl", "quadrupole_coupling_size_MHz": 2.56, "highest_NQR_line_MHz": 1.28}}}, "structure": {"cell": {"a": 4.365, "c": 24.783}, "sites": [["Ba", "2a", 0, 0, 0], ["Ba", "4e", 0, 0, 0.1609], ["Tm", "4e", 0, 0, 0.4159], ["O", "2b", 0, 0, 0.5], ["O", "8g", 0, 0.5, 0.0949], ["Cl", "4e", 0, 0, 0.2958]], "relaxed_in": "r²SCAN", "starting_structure": "a calculated one from the Open Quantum Materials Database"}, "ground_state": {"method": "r²SCAN", "program": "our DFT code", "energy_above_hull_meV_per_atom": 0, "magnetic_order_without_4f_moments": "none"}, "notes_on_the_results": {"notes": ["In 10²¹ V/m², Vzz comes out as +27.0 (asymmetry 0.00) at Tm. That isn't given as a value, since the 4f electrons are frozen as a round shell, which leaves out their own gradient.", "By Löwdin's projections, Cl's p orbital along the axis of Vzz holds 1.81 electrons, and the two across it 1.83 each on average. These counts move charge from anions to cations, so they compare only between sites with like neighbours, and to about 0.03 electron. In our tests an imbalance of under 0.2 electron followed the gradient poorly."]}, "run_times": {"this_property": ["Our DFT code, r²SCAN single point with electric field gradients (12 atoms, 144 k-points): 11 s on 4 vCPUs (AMD EPYC).", "Our DFT code, r²SCAN single point (12 atoms, 144 k-points): 16 s on 4 vCPUs (AMD EPYC).", "Together these used 1.8 vCPU-minutes."]}}